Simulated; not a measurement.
{"material": "amorphous Al₀.₆Sn₀.₄O₁.₀₃N₀.₄₄ on GaN", "family": "amorphous insulators on GaN and silicon carbide", "design": {"channel": "GaN", "host": "Al", "guest": "Sn", "share": 0.4, "nitrogen": 0.3}, "what": "one cell of amorphous Al₀.₆Sn₀.₄O₁.₀₃N₀.₄₄", "formula": "Al30Sn20N22O52", "method": "Quenched from the melt with the learned potential PET-MAD, which also gave the vibrations, and relaxed with its cell in r²SCAN (our DFT code). The gap with vibrations is from one snapshot, so its difference from the gap at rest is noisy. A gap is at Γ. It passes over one filled level for every 20 anions, and up to as many empty ones that are spread over fewer than ten atoms. The optical permittivity is from r²SCAN in VASP.", "check_against_measurements": {"summary": "Barriers for holes were compared with 18 photoemission values from three groups, mostly of simple oxides on GaN. A change of insulator within one group's values was 0.63 eV off, against 1.03 eV for predicting no change, but among the metal oxides alone it was hardly better than predicting no change. Barriers for electrons failed the same check (1.6 eV off, no better than no change), and oxynitrides, the interface's own dipole and the other properties are unchecked.", "properties": {"barrier for holes": {"bar": "missed, with an error in a change of 0.63 eV, where 0.5 was allowed and predicting no change gives 1.03", "least_change_taken_as_resolved": "0.65 eV"}}, "failed": {"barrier for electrons": "an error in a change of 1.63 eV, against a bar of 0.50 and 1.60 for predicting no change"}}, "caveats": ["By our own rule, a cell is partly crystallised if its cations' strongest Bragg peak is over half a perfect crystal's. Glassy ones have 0.15 to 0.4 of it, and some lie between.", "The hybrid's gaps of these glasses can miss those of real films by about 2 eV either way. Silica's is 9.9 eV against a measured 8.9 (Afanas'ev and Stesmans, 2000), and MgO's barriers on GaN are 2.3 eV for holes and 0.1 for electrons, against a measured 1.2 and 2.8 (Supardan and colleagues, 2019)."], "caution": "Some of these results are doubtful; see the notes after them.", "quench_ps": 14.1, "partly_crystallised": false, "density_g_cm3": 4.49, "optical_permittivity_zz": 4.197, "gap_ev": {"r2scan": 1.924, "hse06": 2.702, "dielectric_dependent_pbe0": 3.34, "dielectric_dependent_pbe0_with_vibrations": 3.132}, "cations": {"Al": {"anions_around": 4.367, "median_bond_angstrom": 1.815}, "Sn": {"anions_around": 4.75, "median_bond_angstrom": 2.105}}, "largest_force_left_ev_angstrom": 0.024, "structure_from_learned_potential": {"lattice_angstrom": [[11.707, 0.0, 0.0], [0.0, 11.707, 0.0], [0.0, 0.0, 11.707]], "sites_fractional": [["Sn", 0.7264, 0.4754, 0.6934], ["O", 0.627, 0.8709, 0.0905], ["N", 0.0064, 0.3652, 0.1554], ["O", 0.2829, 0.9005, 0.0433], ["N", 0.5781, 0.3288, 0.0345], ["O", 0.4687, 0.6628, 0.5951], ["O", 0.4964, 0.5082, 0.1867], ["Sn", 0.2541, 0.3936, 0.3993], ["N", 0.2321, 0.6967, 0.634], ["O", 0.9535, 0.5694, 0.0171], ["O", 0.3828, 0.1715, 0.8252], ["N", 0.4145, 0.4526, 0.4248], ["N", 0.2596, 0.5125, 0.0538], ["N", 0.2292, 0.5906, 0.0132], ["Al", 0.5691, 0.442, 0.9048], ["O", 0.2437, 0.0776, 0.2126], ["Al", 0.3381, 0.1909, 0.2792], ["Al", 0.2272, 0.1625, 0.8582], ["Sn", 0.1125, 0.2309, 0.1326], ["Sn", 0.7826, 0.2525, 0.5265], ["O", 0.3862, 0.8454, 0.6925], ["Sn", 0.9477, 0.0118, 0.6616], ["Sn", 0.0003, 0.7068, 0.1102], ["Al", 0.5853, 0.8413, 0.2332], ["Sn", 0.4965, 0.5861, 0.3486], ["Sn", 0.6355, 0.698, 0.5474], ["Al", 0.9637, 0.4166, 0.0179], ["O", 0.2036, 0.2793, 0.7585], ["N", 0.5762, 0.5374, 0.7654], ["Al", 0.5008, 0.1627, 0.718], ["Al", 0.3465, 0.34, 0.7458], ["Al", 0.6249, 0.5751, 0.1367], ["O", 0.5971, 0.8662, 0.5665], ["O", 0.1898, 0.8187, 0.8213], ["Sn", 0.5183, 0.0015, 0.4601], ["Sn", 0.2348, 0.0453, 0.5526], ["Al", 0.077, 0.7787, 0.3322], ["N", 0.7457, 0.6776, 0.6765], ["O", 0.8557, 0.5282, 0.8169], ["O", 0.586, 0.3102, 0.3042], ["Sn", 0.6421, 0.6928, 0.8395], ["N", 0.6222, 0.1588, 0.4673], ["Al", 0.1963, 0.5416, 0.6222], ["N", 0.887, 0.9788, 0.8213], ["Sn", 0.871, 0.393, 0.2633], ["O", 0.3705, 0.7001, 0.4005], ["Al", 0.1718, 0.9002, 0.9476], ["N", 0.6471, 0.9439, 0.3425], ["O", 0.156, 0.0363, 0.8838], ["N", 0.8465, 0.3233, 0.6841], ["Sn", 0.6364, 0.1371, 0.2842], ["Al", 0.3104, 0.7493, 0.776], ["O", 0.4209, 0.3825, 0.8765], ["Al", 0.9591, 0.1294, 0.3939], ["Al", 0.9563, 0.5854, 0.7201], ["N", 0.4627, 0.084, 0.2798], ["O", 0.8581, 0.8972, 0.5607], ["O", 0.9084, 0.1245, 0.5419], ["O", 0.4749, 0.0758, 0.0187], ["Al", 0.006, 0.5688, 0.4507], ["O", 0.1014, 0.0665, 0.4173], ["O", 0.6606, 0.374, 0.5581], ["Al", 0.762, 0.632, 0.318], ["Al", 0.1207, 0.7976, 0.6836], ["O", 0.4853, 0.0387, 0.6407], ["O", 0.0149, 0.8912, 0.2482], ["O", 0.6419, 0.1505, 0.7585], ["O", 0.7936, 0.7523, 0.428], ["Al", 0.7689, 0.8156, 0.0803], ["Al", 0.8046, 0.5595, 0.9621], ["O", 0.7401, 0.5016, 0.2149], ["O", 0.0292, 0.3399, 0.9123], ["O", 0.4326, 0.8502, 0.2257], ["O", 0.0991, 0.9342, 0.6222], ["O", 0.3483, 0.237, 0.4267], ["Sn", 0.5128, 0.313, 0.4748], ["O", 0.8408, 0.7263, 0.1826], ["O", 0.0066, 0.1562, 0.7587], ["Al", 0.3415, 0.8336, 0.3424], ["O", 0.916, 0.5764, 0.5742], ["Sn", 0.4245, 0.2442, 0.9924], ["N", 0.7894, 0.7344, 0.9422], ["O", 0.0795, 0.4946, 0.7181], ["Sn", 0.9642, 0.1016, 0.9304], ["O", 0.3224, 0.475, 0.6781], ["O", 0.6773, 0.366, 0.8299], ["O", 0.2042, 0.2828, 0.2739], ["Sn", 0.0244, 0.3266, 0.7464], ["N", 0.6492, 0.5741, 0.4324], ["Al", 0.5197, 0.3607, 0.1805], ["O", 0.813, 0.4072, 0.0202], ["N", 0.8796, 0.2704, 0.3827], ["Al", 0.1298, 0.999, 0.2834], ["N", 0.642, 0.5702, 0.9815], ["O", 0.0214, 0.7254, 0.4604], ["Al", 0.912, 0.9931, 0.203], ["O", 0.8033, 0.1957, 0.9285], ["O", 0.0916, 0.6626, 0.2408], ["N", 0.1387, 0.4864, 0.4829], ["O", 0.0185, 0.1055, 0.2227], ["N", 0.3612, 0.9157, 0.474], ["O", 0.2409, 0.2214, 0.0021], ["O", 0.3948, 0.6495, 0.8347], ["O", 0.9002, 0.5434, 0.3468], ["Al", 0.7502, 0.2435, 0.7966], ["Al", 0.7305, 0.2784, 0.0372], ["N", 0.6193, 0.6914, 0.2439], ["Al", 0.784, 0.9082, 0.423], ["Al", 0.8866, 0.7402, 0.5696], ["O", 0.8611, 0.0166, 0.3447], ["Al", 0.4368, 0.5722, 0.7137], ["O", 0.2004, 0.8653, 0.3206], ["N", 0.0379, 0.8272, 0.995], ["Sn", 0.9221, 0.8153, 0.8644], ["O", 0.5869, 0.8611, 0.8236], ["O", 0.3943, 0.2789, 0.1642], ["Sn", 0.3841, 0.9922, 0.1372], ["Sn", 0.6436, 0.0017, 0.9506], ["Al", 0.359, 0.7639, 0.555], ["O", 0.8364, 0.9509, 0.0863], ["N", 0.9791, 0.7405, 0.7152], ["Al", 0.5217, 0.9036, 0.6948], ["O", 0.7451, 0.1913, 0.1632], ["O", 0.4491, 0.2835, 0.6446]]}, "structure_after_r2scan": {"lattice_angstrom": [[11.577, -0.075, 0.213], [-0.075, 11.826, -0.016], [0.213, -0.016, 11.683]], "sites_fractional": [["Sn", 0.7297, 0.4779, 0.6874], ["O", 0.6253, 0.8747, 0.0868], ["N", 0.0011, 0.3646, 0.1568], ["O", 0.2891, 0.9048, 0.0344], ["N", 0.5765, 0.331, 0.0327], ["O", 0.4696, 0.6597, 0.5965], ["O", 0.4958, 0.5088, 0.1893], ["Sn", 0.251, 0.3902, 0.3977], ["N", 0.233, 0.697, 0.6345], ["O", 0.9566, 0.5678, 0.016], ["O", 0.3937, 0.1718, 0.8253], ["N", 0.4108, 0.4539, 0.4227], ["N", 0.2642, 0.4996, 0.057], ["N", 0.2246, 0.5786, 0.0313], ["Al", 0.5692, 0.4429, 0.9036], ["O", 0.2403, 0.0757, 0.2118], ["Al", 0.3328, 0.1893, 0.2786], ["Al", 0.2345, 0.1629, 0.8579], ["Sn", 0.106, 0.23, 0.1344], ["Sn", 0.7707, 0.244, 0.5372], ["O", 0.3942, 0.8394, 0.6957], ["Sn", 0.9422, 0.0106, 0.6623], ["Sn", 0.0058, 0.7033, 0.1083], ["Al", 0.5809, 0.8427, 0.2326], ["Sn", 0.4979, 0.5881, 0.3502], ["Sn", 0.6377, 0.695, 0.5451], ["Al", 0.9644, 0.4161, 0.0186], ["O", 0.2084, 0.2759, 0.7578], ["N", 0.5781, 0.5399, 0.7664], ["Al", 0.5149, 0.1668, 0.7099], ["Al", 0.3506, 0.3418, 0.7443], ["Al", 0.6257, 0.5758, 0.1359], ["O", 0.6029, 0.8646, 0.5643], ["O", 0.1892, 0.8271, 0.8161], ["Sn", 0.517, 0.0022, 0.4644], ["Sn", 0.2311, 0.0475, 0.5521], ["Al", 0.0751, 0.7796, 0.3327], ["N", 0.7463, 0.6796, 0.6731], ["O", 0.8522, 0.5329, 0.8153], ["O", 0.5853, 0.3118, 0.2995], ["Sn", 0.65, 0.6908, 0.8394], ["N", 0.6133, 0.1609, 0.4628], ["Al", 0.2018, 0.5423, 0.6202], ["N", 0.8875, 0.9758, 0.8261], ["Sn", 0.8649, 0.3925, 0.2713], ["O", 0.3756, 0.7059, 0.4042], ["Al", 0.1742, 0.9049, 0.9454], ["N", 0.6419, 0.942, 0.3428], ["O", 0.1545, 0.0408, 0.8842], ["N", 0.8553, 0.3331, 0.679], ["Sn", 0.6309, 0.1384, 0.2813], ["Al", 0.3071, 0.7476, 0.7769], ["O", 0.4209, 0.3826, 0.8755], ["Al", 0.952, 0.1286, 0.3959], ["Al", 0.9612, 0.585, 0.7213], ["N", 0.4574, 0.0838, 0.2771], ["O", 0.8559, 0.8941, 0.5649], ["O", 0.8968, 0.1209, 0.5456], ["O", 0.4791, 0.0787, 0.0195], ["Al", 0.0056, 0.5677, 0.4521], ["O", 0.0968, 0.0693, 0.4219], ["O", 0.6611, 0.3767, 0.5545], ["Al", 0.7637, 0.6345, 0.3144], ["Al", 0.1216, 0.7995, 0.68], ["O", 0.4951, 0.0353, 0.6501], ["O", 0.0153, 0.8914, 0.2517], ["O", 0.6692, 0.168, 0.7086], ["O", 0.7923, 0.7527, 0.4286], ["Al", 0.7678, 0.8108, 0.086], ["Al", 0.8064, 0.5576, 0.9625], ["O", 0.7425, 0.5048, 0.2126], ["O", 0.0287, 0.3392, 0.91], ["O", 0.4275, 0.852, 0.2251], ["O", 0.0977, 0.9351, 0.6214], ["O", 0.3431, 0.239, 0.4248], ["Sn", 0.5114, 0.3185, 0.47], ["O", 0.8451, 0.7237, 0.1843], ["O", 0.9999, 0.1585, 0.7549], ["Al", 0.3398, 0.8366, 0.3483], ["O", 0.9161, 0.5739, 0.5785], ["Sn", 0.4253, 0.2449, 0.9923], ["N", 0.7919, 0.7332, 0.9464], ["O", 0.0845, 0.4964, 0.7202], ["Sn", 0.9629, 0.1043, 0.9275], ["O", 0.3257, 0.4742, 0.6769], ["O", 0.6727, 0.3634, 0.8233], ["O", 0.1964, 0.2785, 0.276], ["Sn", 0.029, 0.3283, 0.7433], ["N", 0.6498, 0.5736, 0.4288], ["Al", 0.5163, 0.3628, 0.1803], ["O", 0.8127, 0.4064, 0.0147], ["N", 0.8697, 0.2659, 0.3865], ["Al", 0.1262, 0.9997, 0.2886], ["N", 0.6428, 0.5682, 0.9805], ["O", 0.0202, 0.723, 0.462], ["Al", 0.9094, 0.988, 0.2098], ["O", 0.7991, 0.1969, 0.9213], ["O", 0.0961, 0.6668, 0.2389], ["N", 0.1383, 0.4869, 0.484], ["O", 0.0133, 0.1042, 0.2288], ["N", 0.3598, 0.9166, 0.4814], ["O", 0.2427, 0.2211, 0.0016], ["O", 0.382, 0.6451, 0.8375], ["O", 0.9008, 0.5427, 0.3486], ["Al", 0.7607, 0.2522, 0.7895], ["Al", 0.7285, 0.2795, 0.0333], ["N", 0.6218, 0.6958, 0.2373], ["Al", 0.7751, 0.9052, 0.4309], ["Al", 0.8854, 0.739, 0.5739], ["O", 0.856, 0.0126, 0.352], ["Al", 0.4373, 0.5722, 0.7185], ["O", 0.1984, 0.8694, 0.3296], ["N", 0.0421, 0.8271, 0.9972], ["Sn", 0.9273, 0.8156, 0.8682], ["O", 0.5919, 0.8558, 0.8256], ["O", 0.3909, 0.2796, 0.1655], ["Sn", 0.3836, 0.9926, 0.137], ["Sn", 0.6425, 0.9949, 0.9509], ["Al", 0.3641, 0.7636, 0.5583], ["O", 0.8356, 0.9457, 0.0942], ["N", 0.98, 0.7396, 0.7165], ["Al", 0.5294, 0.9004, 0.6977], ["O", 0.7403, 0.1893, 0.1556], ["O", 0.4517, 0.2818, 0.6407]]}, "notes_on_the_results": {"known_limit": "Against 12 measured cases on GaN and SiC, ten of this method's conduction edges were within about 0.8 eV, as often high as low. MgO's was about 3 eV too low, and that of an oxide of Al and Ti 1.5 eV too high. So a change in the barrier for electrons between insulators was no better than predicting none. "}, "run_times": ["r²SCAN and HSE06 on the channel's crystal in our DFT code (4 atoms): 11 s on 16 vCPUs (Intel Xeon).", "melt, quench and vibrations of the glass with PET-MAD, 6 runs (124 atoms): 1,227 to 1,915 s each on 4 vCPUs (AMD EPYC, Intel Xeon).", "r²SCAN relaxation of the glass in our DFT code, 6 runs (124 atoms): 236 to 917 s each on 16 vCPUs (Intel Xeon).", "levels of the glass in our DFT code, once with HSE06 and twice with dielectric-dependent PBE0, 6 runs (124 atoms): 393 to 1,036 s each on 16 vCPUs (Intel Xeon).", "melt and quench of the insulator on the channel with PET-MAD, 10 runs (307 atoms): 857 to 1,522 s each on 16 vCPUs (AMD EPYC, Intel Xeon).", "r²SCAN relaxation of the stack in our DFT code, 10 runs (397 atoms): 455 to 1,430 s each on 16 vCPUs (Intel Xeon)."]}